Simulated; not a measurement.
{"material": "amorphous Si₆₇C₃₃ at 2.352 g/cm³", "family": "covalent amorphous films", "design": {"base": "Si", "second": "C", "second_percent": 33, "third": null, "third_percent": 0, "fourth": null, "fourth_percent": 0, "packing": 95}, "nominal_atomic_percent": {"C": 33.0, "Si": 67.0}, "method": "One cell of this glass, which learned potentials quenched from the melt and DFT then relaxed. One cell's values scatter about the glass's. Springs hindered gas molecules from forming while it was hot, and where there is Si they also hinder any O from bonding to C or H. The density is an input. So fast a quench leaves far more dangling bonds than a real film has, and the composition may really crystallise or unmix. VASP then calculated the cells in r²SCAN+rVV10 at one k-point, without spin. A cell counts as relaxed if no force is over 0.15 eV/Å. A learned potential proposes how the ions follow a strain or a field, and directions in which it slides are pinned. That can leave one cell's modulus a fifth too high. The moduli are Voigt's averages, an upper bound. Neighbours are counted within 0.4 Å of the sum of their covalent radii but not across four-membered rings, and their means are over the atoms other than hydrogen. The mean bond length averages each kind of bond's median, and leaves out bonds to hydrogen. The formation energy is from the elements' crystals and molecules, whose runs had their own cutoff and k-meshes, with no correction. The electrons' responses are plain r²SCAN's. The spectrum is of independent electrons on a finer mesh, with the empty bands raised by HSE06's shift. The index is at 633 nm, from ε∞ in a finite field, with that spectrum's dispersion. A defect's absorption can pull a cell's index below √ε∞.", "check_against_measurements": {"summary": "Against measurements on deposited films, at their measured densities, this method's mean error, and its root-mean-square error in a change, were: Young's modulus 15% high and 31% (9 cases, and 4 with no value); index 31% high and 76% (10 cases, and 7 with no value); dielectric constant κ 4% low and 23% (13 cases, and 1 with no value). Over amorphous materials of all sorts, they were 1% high and 2% for 50 bond lengths, and 1% high and 13% for 53 coordination numbers. The index did no better than predicting no change. No formation energy or thermal conductivity was compared.", "properties": {"Young's modulus": {"bar": "missed, with an error in a change of 31%, against a bar of 22% and 143% for predicting no change", "least_change_taken_as_resolved": "37%"}, "dielectric constant κ": {"bar": "missed, with an error in a change of 23%, against a bar of 15% and 40% for predicting no change", "least_change_taken_as_resolved": "27%"}, "mean bond length": {"bar": "missed, with an error in a change of 2.7% among films, against a bar of 2% and 22% for predicting no change", "least_change_taken_as_resolved": "4%"}, "mean coordination number": {"bar": "missed, with an error in a change of 13% (15% among films), against a bar of 10% and 69% for predicting no change", "least_change_taken_as_resolved": "17%"}}, "failed": {"refractive index": "an error in a change of 76%, against a bar of 3.5% and 18% for predicting no change"}}, "atoms_in_the_cell": {"C": 33, "Si": 67}, "density_g_per_cm3": 2.352, "youngs_modulus_gpa": 137.253, "mean_coordination": 3.86, "mean_bond_length_angstrom": 2.073, "formation_energy_ev_per_atom": 0.276, "pressure_gpa": -6.163, "bulk_modulus_gpa": 66.279, "shear_modulus_gpa": 59.424, "electronic_dielectric_constant": 11.494, "hse06_gap_between_levels_at_gamma_ev": 0.89, "failures": [], "structure_from_the_learned_potential": {"cubic_cell_side_angstrom": 11.716, "positions_angstrom": {"C": [[4.215, 0.95, 5.119], [11.397, 3.092, 1.776], [1.858, 6.018, 0.204], [4.496, 9.554, 5.652], [8.613, 2.553, 1.094], [3.716, 3.831, 4.707], [1.007, 3.471, 10.398], [1.457, 0.897, 0.429], [10.327, 5.156, 11.625], [2.214, 10.722, 3.881], [4.242, 0.606, 2.042], [1.739, 1.876, 3.454], [8.888, 4.816, 2.933], [2.185, 11.157, 7.063], [8.938, 1.738, 3.675], [3.894, 6.587, 5.209], [11.174, 3.503, 4.818], [6.032, 2.621, 2.803], [3.225, 5.439, 9.163], [4.975, 5.486, 0.082], [10.819, 3.817, 7.873], [11.452, 0.466, 5.309], [1.223, 5.517, 6.398], [11.029, 0.078, 2.423], [11.241, 1.163, 8.131], [3.739, 8.216, 10.575], [7.719, 4.551, 10.341], [10.305, 2.245, 10.674], [1.518, 5.134, 3.32], [1.775, 2.404, 6.538], [0.25, 6.357, 9.332], [3.319, 3.44, 1.519], [2.599, 8.028, 7.628]], "Si": [[0.385, 11.137, 1.067], [5.558, 1.704, 1.067], [11.405, 2.685, 9.243], [6.842, 5.844, 11.536], [8.091, 6.304, 1.933], [4.442, 3.597, 11.634], [2.819, 3.668, 9.82], [1.251, 7.826, 0.563], [3.514, 6.383, 10.83], [11.179, 6.475, 6.149], [1.524, 8.992, 4.27], [0.034, 8.475, 2.525], [5.074, 4.021, 6.03], [6.332, 3.592, 9.529], [0.238, 10.038, 9.629], [5.262, 9.46, 3.888], [4.598, 3.85, 2.969], [5.853, 0.035, 8.068], [6.414, 6.951, 7.528], [7.938, 3.11, 2.775], [4.725, 5.967, 1.961], [2.676, 1.696, 1.81], [3.61, 10.523, 2.405], [10.48, 4.756, 1.727], [7.657, 7.876, 10.572], [5.357, 0.974, 3.551], [2.834, 2.239, 4.932], [0.665, 3.392, 3.336], [0.768, 0.312, 3.748], [3.234, 8.128, 5.783], [3.129, 2.312, 7.909], [9.72, 2.262, 7.387], [5.104, 1.701, 6.6], [11.492, 7.894, 10.46], [9.556, 6.928, 11.654], [2.048, 11.303, 10.757], [2.524, 5.16, 1.742], [3.3, 11.052, 5.469], [7.759, 0.922, 0.699], [2.59, 5.355, 4.914], [9.926, 10.433, 3.246], [4.889, 5.14, 8.207], [1.377, 9.495, 7.628], [0.815, 0.817, 6.807], [1.839, 6.318, 8.12], [10.302, 11.338, 8.609], [10.5, 5.672, 8.249], [10.323, 10.697, 5.683], [10.188, 5.097, 4.393], [11.61, 8.808, 5.972], [9.16, 3.635, 11.289], [0.275, 2.366, 0.061], [0.003, 6.205, 3.023], [10.162, 1.919, 5.098], [0.437, 5.221, 10.853], [10.093, 1.774, 2.16], [3.891, 8.635, 8.834], [7.557, 1.648, 8.756], [8.262, 6.06, 9.178], [2.98, 9.373, 0.124], [9.071, 0.794, 10.36], [0.449, 3.795, 6.459], [3.25, 0.054, 8.606], [5.686, 6.222, 5.328], [7.897, 0.146, 3.086], [5.527, 9.429, 7.31], [6.23, 7.282, 3.242]]}}, "structure_relaxed_by_dft": {"cubic_cell_side_angstrom": 11.716, "positions_angstrom": {"C": [[4.242, 0.984, 5.117], [11.414, 3.111, 1.772], [1.845, 5.992, 0.195], [4.428, 9.544, 5.71], [8.625, 2.594, 1.08], [3.721, 3.9, 4.713], [1.033, 3.449, 10.392], [1.482, 0.893, 0.449], [10.336, 5.149, 11.588], [2.183, 10.757, 3.935], [4.262, 0.553, 2.071], [1.749, 1.899, 3.476], [8.902, 4.814, 2.929], [2.206, 11.176, 7.107], [8.955, 1.754, 3.652], [3.943, 6.852, 4.911], [11.21, 3.515, 4.811], [6.035, 2.633, 2.784], [3.225, 5.442, 9.174], [4.979, 5.417, 0.075], [10.841, 3.825, 7.863], [11.452, 0.47, 5.325], [1.277, 5.559, 6.383], [11.054, 0.086, 2.406], [11.242, 1.173, 8.133], [3.723, 8.2, 10.642], [7.72, 4.516, 10.324], [10.34, 2.249, 10.69], [1.504, 5.168, 3.305], [1.788, 2.42, 6.536], [0.249, 6.34, 9.335], [3.288, 3.429, 1.545], [2.599, 8.005, 7.714]], "Si": [[0.548, 11.105, 1.191], [5.566, 1.678, 1.052], [11.424, 2.695, 9.244], [6.826, 5.791, 11.498], [8.139, 6.248, 1.873], [4.371, 3.563, 11.705], [2.837, 3.671, 9.815], [1.215, 7.803, 0.565], [3.499, 6.362, 10.857], [11.172, 6.498, 6.169], [1.466, 9.043, 4.331], [0.051, 8.433, 2.548], [5.109, 4.082, 6.018], [6.538, 3.682, 9.206], [0.242, 10.031, 9.656], [4.675, 8.689, 3.959], [4.592, 3.846, 2.96], [5.811, 0.067, 8.093], [6.403, 6.953, 7.516], [7.938, 3.134, 2.765], [4.734, 5.926, 1.949], [2.691, 1.679, 1.849], [3.496, 10.458, 2.411], [10.491, 4.77, 1.698], [7.614, 7.819, 10.529], [5.392, 0.994, 3.552], [2.845, 2.281, 4.933], [0.673, 3.412, 3.336], [0.776, 0.345, 3.796], [3.138, 8.158, 5.9], [3.139, 2.367, 7.894], [9.759, 2.274, 7.357], [5.096, 1.753, 6.601], [11.47, 7.886, 10.454], [9.546, 6.926, 11.584], [2.051, 11.307, 10.754], [2.506, 5.176, 1.744], [3.319, 11.079, 5.487], [7.773, 0.937, 0.703], [2.603, 5.453, 4.818], [9.922, 10.445, 3.234], [4.855, 5.174, 8.189], [1.392, 9.51, 7.682], [0.819, 0.831, 6.815], [1.819, 6.311, 8.153], [10.313, 11.351, 8.65], [10.502, 5.675, 8.246], [10.31, 10.694, 5.674], [10.131, 5.093, 4.479], [11.601, 8.834, 6.045], [9.188, 3.639, 11.27], [0.295, 2.374, 0.073], [11.648, 6.182, 3.082], [10.182, 1.946, 5.078], [0.442, 5.202, 10.84], [10.105, 1.796, 2.135], [3.938, 8.58, 8.906], [7.64, 1.629, 8.67], [8.251, 6.048, 9.071], [2.909, 9.368, 0.171], [9.07, 0.845, 10.375], [0.48, 3.82, 6.436], [3.256, 0.15, 8.635], [5.755, 6.239, 5.294], [7.918, 0.169, 3.079], [5.496, 9.444, 7.327], [6.349, 7.172, 3.184]]}}, "run_times": ["melt and quenches on learned NEPs in LAMMPS, and an anneal on PET-MAD-S 1.6, 6 runs (100 atoms): 2,141 to 3,274 s each on 4 vCPUs (AMD EPYC, Intel Xeon).", "r²SCAN+rVV10 relaxation in VASP, 6 runs (100 atoms): 414 to 1,191 s each on 16 vCPUs (AMD EPYC, Intel Xeon).", "r²SCAN response to a field in VASP, 2 runs (100 atoms): 1,228 to 1,885 s each on 16 vCPUs (AMD EPYC).", "r²SCAN+rVV10 force constants in VASP, 2 runs (100 atoms): 421 to 854 s each on 16 vCPUs (AMD EPYC).", "r²SCAN+rVV10 elastic constants in VASP, 6 runs (100 atoms): 749 to 1,511 s each on 16 vCPUs (AMD EPYC).", "HSE06 levels in VASP, 4 runs (100 atoms): 91 to 454 s each on 16 vCPUs (AMD EPYC).", "r²SCAN optical spectrum in VASP, 4 runs (100 atoms): 462 to 903 s each on 16 vCPUs (AMD EPYC, Intel Xeon).", "r²SCAN response to a field in VASP, with no result, 2 runs: 62 to 4,190 s each on 16 vCPUs (AMD EPYC)."]}